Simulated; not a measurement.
{"formula": "Ca2Ni4GeSi", "space_group": "P-3m1", "property": "plasma frequency and Fermi velocity", "method": {"name": "r²SCAN", "program": "The DFT code and BoltzTraP2 26.3.1", "known_error": "In our tests on 28 metals, its plasma frequencies missed the measured ones by 13% in the median and were mostly too high, most of all in the magnets Fe and FeSn, at 1.7 and 2.6 times the measured."}, "notes": ["BoltzTraP2 interpolated the bands from 2719 irreducible k-points. The sums over the Fermi surface are at 300 K, without spin–orbit coupling. The plasma frequency is Drude's, unscreened. All electrons are taken to have one mean free path λ, which isn't calculated. Correlations that make electrons heavier are left out."], "values": {"plasma_frequency_eV": 5.4, "rms_fermi_velocity_1e5_m_per_s": 5.95, "resistivity_times_mean_free_path_1e-16_ohm_m2": 10.5, "lowest_plasma_frequency_eV": 2.57, "highest_plasma_frequency_eV": 6.36, "resistivity_times_mean_free_path_along_best_axis_1e-16_ohm_m2": 7.73, "resistivity_times_mean_free_path_along_worst_axis_1e-16_ohm_m2": 37.0}, "structure": {"cell": {"a": 4.01, "c": 9.806}, "sites": [["Ca", "2d", "1/3", "2/3", 0.2516], ["Ni", "2d", "1/3", "2/3", 0.5371], ["Ni", "2d", "1/3", "2/3", 0.9614], ["Ge", "1a", 0, 0, 0], ["Si", "1b", 0, 0, 0.5]], "relaxed_in": "r²SCAN", "starting_structure": "a calculated one from the Open Quantum Materials Database"}, "ground_state": {"method": "r²SCAN", "program": "dft", "energy_above_hull_meV_per_atom": 14, "magnetic_order": "none"}, "notes_on_the_results": {"notes": ["The plasma frequency is 6.36 eV in the ab plane and 2.57 along c, with a root mean square of 5.40. On their own k-mesh, these sums have 0.54 states per eV and atom at the Fermi level.", "The resistivity times λ is 7.73 × 10⁻¹⁶ Ω m² in the ab plane and 37.0 along c, with a harmonic mean of 10.5."]}, "run_times": {"this_property": ["r²SCAN single point with band energies (8 atoms, 400 k-points, bands at 69 k-points): 11 s on 4 vCPUs (AMD EPYC).", "r²SCAN single point with band energies, 9 runs (8 atoms, 400 k-points): from 9 s (bands at 183 k-points) to 24 s (bands at 1,360 k-points) on 16 vCPUs (AMD EPYC), summing to 2.3 min.", "BoltzTraP2, band interpolation and Boltzmann transport, 5 runs (8 atoms, 5 bands): from 5 s (69 irreducible k-points) to 53 s (2,719 irreducible k-points) on 4 vCPUs (AMD EPYC), summing to 79 s.", "Together these used 43 vCPU-minutes."]}}